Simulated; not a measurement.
{"formula": "K2LaNpO6", "space_group": "Fm-3m", "property": "Mössbauer parameters", "of": {"nucleus": "237Np"}, "method": {"name": "r²SCAN", "program": "dft", "known_error": "In our tests its isomer shifts missed 6 measured ones by 6 mm/s on average, of a range of 92."}, "notes": ["The parameters are for atoms at rest. They are calculated with harder PAW data than usual. Velocities are for the γ ray of 59.54 keV.", "The isomer shift is against NpAl₂, from the density at the nucleus by a straight line that is fitted to the measured shifts of 6 sites. So few sites, of which only one is in a metal, make the known error itself unsure. The one of Np(VI) was missed by 16 mm/s when it was left out of the fit.", "The values leave out spin–orbit coupling.", "The remaining notes are on the crystal's structure and ground state.", "Where empty 5f levels set the gap, that in r²SCAN can be far narrower than a hybrid functional's, and we haven't tested it against measurement.", "With spin–orbit coupling a gap in r²SCAN is usually too narrow, so it needn't be nearer the real one than the gap without."], "structure": {"cell": {"a": 8.786}, "sites": [["K", "8c", 0.25, 0.25, 0.25], ["La", "4a", 0, 0, 0], ["Np", "4b", 0.5, 0.5, 0.5], ["O", "24e", 0.2708, 0, 0]], "relaxed_in": "r²SCAN", "starting_structure": "a calculated one from the Alexandria database"}, "values": {"sites": {"Np": {"isomer_shift_mm_per_s": -84, "quadrupole_coupling_mm_per_s": 0}}}, "ground_state": {"method": "r²SCAN", "program": "dft", "energy_above_hull_meV_per_atom": 26, "magnetic_order": "none"}, "run_times": {"this_property": ["r²SCAN single point with electric field gradients (10 atoms, 6×6×6 k-mesh, 800 eV cutoff): 25 s on 4 vCPUs (Intel Xeon)."]}}